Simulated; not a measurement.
{"series": "Core levels after adsorption of Ta(NMe2)5 on the close-packed faces of bare metals", "what_changes": "the metal", "about": "These values are gathered from the members' own records, and the series may have further members that aren't given here. A pair of members is compared in the methods that have both. The methods disagree on it if two put it in opposite orders, each by more than any stated margin, and it's otherwise too close to tell if one is within that margin. Signs are counted likewise. A percentage is null where the mean size is within the margin. Agreement between methods doesn't show that they're right.", "quantities": [{"quantity": "Ta 4f7/2 binding energy from the Fermi level, in eV", "methods_and_checks": ["Plane-wave PAW DFT in VASP 6.6.1, as the difference of total energies with and without a core hole, corrected on a surface for the hole's periodic images. Each functional takes the same structure, which r²SCAN+rVV10 in our DFT code relaxed, mostly from a learned potential's proposal. Each element's binding energies are tied to one measured line, so the functionals' agreement on their size shows little, and it's their changes between members that test them. The runs have a frozen core, and on our test molecules r²SCAN's 2p shifts of Al, Si, P and S were on average 6 to 7% larger than all-electron PySCF's, by up to 0.6 eV, and some metals' were off by as large a share or more. A small shift whose initial- and final-state parts nearly cancel can be off by a larger one. A member with unlike atoms of an element gives the sort that its note names. Unless the quantity names an element, that atom can be of another element from one member to the next, as the one that binds comes first. Outside metals each face has its own zero, its vacuum level, so a change of binding energy between faces includes that of their potentials, and spectra wouldn't show it as it stands. Members can differ in their site and coverage, and their own records have the known errors."], "members": [{"member": "bare Mo(110)", "note": "4f7/2 of Ta in Ta(NMe2)5, bonded to 5 N, and to 4 Mo of the surface; its own record has a doubt; its sort is unchecked against measurements", "r²SCAN": 23.83, "RPBE": 23.63, "PBEsol": 23.55}, {"member": "bare Ru(0001)", "note": "4f7/2 of Ta in Ta(NMe2)5, bonded to 5 N, and to 2 Ru of the surface; its sort is unchecked against measurements", "r²SCAN": 24.29, "RPBE": 24.04, "PBEsol": 23.94}, {"member": "bare Rh(111)", "note": "4f7/2 of Ta in Ta(NMe2)5, bonded to 5 N, and to 2 Rh of the surface; its sort is unchecked against measurements", "r²SCAN": 24.44, "RPBE": 24.16, "PBEsol": 24.04}, {"member": "bare W(110)", "note": "4f7/2 of Ta in Ta(NMe2)5, bonded to 5 N, and to 3 W of the surface; its own record has a doubt; its sort is unchecked against measurements", "r²SCAN": 23.9, "RPBE": 23.68, "PBEsol": 23.61}, {"member": "bare Ir(111)", "note": "4f7/2 of Ta in Ta(NMe2)5, bonded to 5 N, and to 2 Ir of the surface; its own record has a doubt; its sort is unchecked against measurements", "r²SCAN": 24.4, "RPBE": 24.14, "PBEsol": 24.04}], "agreement": {"margin": 0.1, "all methods": {"on_each_member's_sign": {"agree": 5, "disagree": 0}, "on_each_pair's_order": {"agree": 6, "disagree": 0, "too_close_to_tell": 4}}, "RPBE against r²SCAN": {"on_each_member's_sign": {"agree": 5, "disagree": 0}, "on_each_pair's_order": {"agree": 7, "disagree": 0, "too_close_to_tell": 3}, "mean_difference": -0.242, "mean_absolute_difference_as_percent_of_the_mean_size": 1.0, "mean_absolute_difference_in_changes_between_members_as_percent_of_their_mean_size": 11.6}, "PBEsol against r²SCAN": {"on_each_member's_sign": {"agree": 5, "disagree": 0}, "on_each_pair's_order": {"agree": 6, "disagree": 0, "too_close_to_tell": 4}, "mean_difference": -0.336, "mean_absolute_difference_as_percent_of_the_mean_size": 1.4, "mean_absolute_difference_in_changes_between_members_as_percent_of_their_mean_size": 18.0}}}, {"quantity": "shift from free Ta(NMe2)5's Ta bonded to 5 N, in eV", "methods_and_checks": ["Plane-wave PAW DFT in VASP 6.6.1, as the difference of total energies with and without a core hole, corrected on a surface for the hole's periodic images. Each functional takes the same structure, which r²SCAN+rVV10 in our DFT code relaxed, mostly from a learned potential's proposal. Each element's binding energies are tied to one measured line, so the functionals' agreement on their size shows little, and it's their changes between members that test them. The runs have a frozen core, and on our test molecules r²SCAN's 2p shifts of Al, Si, P and S were on average 6 to 7% larger than all-electron PySCF's, by up to 0.6 eV, and some metals' were off by as large a share or more. A small shift whose initial- and final-state parts nearly cancel can be off by a larger one. A member with unlike atoms of an element gives the sort that its note names. Unless the quantity names an element, that atom can be of another element from one member to the next, as the one that binds comes first. Outside metals each face has its own zero, its vacuum level, so a change of binding energy between faces includes that of their potentials, and spectra wouldn't show it as it stands. Members can differ in their site and coverage, and their own records have the known errors."], "members": [{"member": "bare Mo(110)", "note": "4f7/2 of Ta in Ta(NMe2)5, bonded to 5 N, and to 4 Mo of the surface; counted from free Ta(NMe2)5's Ta bonded to 5 N; its own record has a doubt; its sort is unchecked against measurements", "r²SCAN": -0.91, "RPBE": -0.93, "PBEsol": -0.6}, {"member": "bare Ru(0001)", "note": "4f7/2 of Ta in Ta(NMe2)5, bonded to 5 N, and to 2 Ru of the surface; counted from free Ta(NMe2)5's Ta bonded to 5 N; its sort is unchecked against measurements", "r²SCAN": -0.04, "RPBE": -0.1, "PBEsol": 0.21}, {"member": "bare Rh(111)", "note": "4f7/2 of Ta in Ta(NMe2)5, bonded to 5 N, and to 2 Rh of the surface; counted from free Ta(NMe2)5's Ta bonded to 5 N; its sort is unchecked against measurements", "r²SCAN": 0.2, "RPBE": 0.12, "PBEsol": 0.43}, {"member": "bare W(110)", "note": "4f7/2 of Ta in Ta(NMe2)5, bonded to 5 N, and to 3 W of the surface; counted from free Ta(NMe2)5's Ta bonded to 5 N; its own record has a doubt; its sort is unchecked against measurements", "r²SCAN": -0.56, "RPBE": -0.64, "PBEsol": -0.37}, {"member": "bare Ir(111)", "note": "4f7/2 of Ta in Ta(NMe2)5, bonded to 5 N, and to 2 Ir of the surface; counted from free Ta(NMe2)5's Ta bonded to 5 N; its own record has a doubt; its sort is unchecked against measurements", "r²SCAN": 0.59, "RPBE": 0.49, "PBEsol": 0.78}], "agreement": {"margin": 0.1, "all methods": {"on_each_member's_sign": {"agree": 4, "disagree": 0, "too_close_to_tell": 1}, "on_each_pair's_order": {"agree": 10, "disagree": 0}}, "RPBE against r²SCAN": {"on_each_member's_sign": {"agree": 4, "disagree": 0, "too_close_to_tell": 1}, "on_each_pair's_order": {"agree": 10, "disagree": 0}, "mean_difference": -0.068, "mean_absolute_difference_as_percent_of_the_mean_size": 14.8, "mean_absolute_difference_in_changes_between_members_as_percent_of_their_mean_size": 4.8}, "PBEsol against r²SCAN": {"on_each_member's_sign": {"agree": 4, "disagree": 0, "too_close_to_tell": 1}, "on_each_pair's_order": {"agree": 10, "disagree": 0}, "mean_difference": 0.234, "mean_absolute_difference_as_percent_of_the_mean_size": 50.9, "mean_absolute_difference_in_changes_between_members_as_percent_of_their_mean_size": 8.0}}}, {"quantity": "N 1s binding energy from the Fermi level, in eV", "methods_and_checks": ["Plane-wave PAW DFT in VASP 6.6.1, as the difference of total energies with and without a core hole, corrected on a surface for the hole's periodic images. Each functional takes the same structure, which r²SCAN+rVV10 in our DFT code relaxed, mostly from a learned potential's proposal. Each element's binding energies are tied to one measured line, so the functionals' agreement on their size shows little, and it's their changes between members that test them. The runs have a frozen core, and on our test molecules r²SCAN's 2p shifts of Al, Si, P and S were on average 6 to 7% larger than all-electron PySCF's, by up to 0.6 eV, and some metals' were off by as large a share or more. A small shift whose initial- and final-state parts nearly cancel can be off by a larger one. A member with unlike atoms of an element gives the sort that its note names. Unless the quantity names an element, that atom can be of another element from one member to the next, as the one that binds comes first. Outside metals each face has its own zero, its vacuum level, so a change of binding energy between faces includes that of their potentials, and spectra wouldn't show it as it stands. Members can differ in their site and coverage, and their own records have the known errors."], "members": [{"member": "bare Mo(110)", "note": "1s of N in Ta(NMe2)5, bonded to 2 C and Ta, and to Mo of the surface; its own record has a doubt; its sort is unchecked against measurements", "r²SCAN": 398.55, "RPBE": 398.56, "PBEsol": 398.7}, {"member": "bare Ru(0001)", "note": "1s of N in Ta(NMe2)5, bonded to 2 C and Ta, and to Ru of the surface; its sort is unchecked against measurements", "r²SCAN": 398.35, "RPBE": 398.37, "PBEsol": 398.53}, {"member": "bare Rh(111)", "note": "1s of N in Ta(NMe2)5, bonded to 2 C and Ta, and to Rh of the surface; its sort is unchecked against measurements", "r²SCAN": 398.38, "RPBE": 398.39, "PBEsol": 398.54}, {"member": "bare W(110)", "note": "1s of N in Ta(NMe2)5, bonded to 2 C and Ta, and to W of the surface; its own record has a doubt; its sort is unchecked against measurements", "r²SCAN": 398.54, "RPBE": 398.55, "PBEsol": 398.7}, {"member": "bare Ir(111)", "note": "1s of N in Ta(NMe2)5, bonded to 2 C and Ta, and to Ir of the surface; its own record has a doubt; its sort is unchecked against measurements", "r²SCAN": 398.51, "RPBE": 398.55, "PBEsol": 398.71}], "agreement": {"margin": 0.1, "all methods": {"on_each_member's_sign": {"agree": 5, "disagree": 0}, "on_each_pair's_order": {"agree": 6, "disagree": 0, "too_close_to_tell": 4}}, "RPBE against r²SCAN": {"on_each_member's_sign": {"agree": 5, "disagree": 0}, "on_each_pair's_order": {"agree": 6, "disagree": 0, "too_close_to_tell": 4}, "mean_difference": 0.018, "mean_absolute_difference_as_percent_of_the_mean_size": 0.0, "mean_absolute_difference_in_changes_between_members_as_percent_of_their_mean_size": 12.5}, "PBEsol against r²SCAN": {"on_each_member's_sign": {"agree": 5, "disagree": 0}, "on_each_pair's_order": {"agree": 6, "disagree": 0, "too_close_to_tell": 4}, "mean_difference": 0.17, "mean_absolute_difference_as_percent_of_the_mean_size": 0.0, "mean_absolute_difference_in_changes_between_members_as_percent_of_their_mean_size": 21.4}}}, {"quantity": "shift from free Ta(NMe2)5's N bonded to 2 C and Ta, in eV", "methods_and_checks": ["Plane-wave PAW DFT in VASP 6.6.1, as the difference of total energies with and without a core hole, corrected on a surface for the hole's periodic images. Each functional takes the same structure, which r²SCAN+rVV10 in our DFT code relaxed, mostly from a learned potential's proposal. Each element's binding energies are tied to one measured line, so the functionals' agreement on their size shows little, and it's their changes between members that test them. The runs have a frozen core, and on our test molecules r²SCAN's 2p shifts of Al, Si, P and S were on average 6 to 7% larger than all-electron PySCF's, by up to 0.6 eV, and some metals' were off by as large a share or more. A small shift whose initial- and final-state parts nearly cancel can be off by a larger one. A member with unlike atoms of an element gives the sort that its note names. Unless the quantity names an element, that atom can be of another element from one member to the next, as the one that binds comes first. Outside metals each face has its own zero, its vacuum level, so a change of binding energy between faces includes that of their potentials, and spectra wouldn't show it as it stands. Members can differ in their site and coverage, and their own records have the known errors."], "members": [{"member": "bare Mo(110)", "note": "1s of N in Ta(NMe2)5, bonded to 2 C and Ta, and to Mo of the surface; counted from free Ta(NMe2)5's N bonded to 2 C and Ta (the mean of 5 such atoms, at 402.88 eV in r²SCAN, which lie from 402.74 to 403.32); its own record has a doubt; its sort is unchecked against measurements", "RPBE": 0.17, "PBEsol": 0.39}, {"member": "bare Ru(0001)", "note": "1s of N in Ta(NMe2)5, bonded to 2 C and Ta, and to Ru of the surface; counted from free Ta(NMe2)5's N bonded to 2 C and Ta (the mean of 5 such atoms, at 402.88 eV in r²SCAN, which lie from 402.74 to 403.32); its sort is unchecked against measurements", "RPBE": 0.41, "PBEsol": 0.65}, {"member": "bare Rh(111)", "note": "1s of N in Ta(NMe2)5, bonded to 2 C and Ta, and to Rh of the surface; counted from free Ta(NMe2)5's N bonded to 2 C and Ta (the mean of 5 such atoms, at 402.88 eV in r²SCAN, which lie from 402.74 to 403.32); its sort is unchecked against measurements", "RPBE": 0.53, "PBEsol": 0.77}, {"member": "bare W(110)", "note": "1s of N in Ta(NMe2)5, bonded to 2 C and Ta, and to W of the surface; counted from free Ta(NMe2)5's N bonded to 2 C and Ta (the mean of 5 such atoms, at 402.88 eV in r²SCAN, which lie from 402.74 to 403.32); its own record has a doubt; its sort is unchecked against measurements", "r²SCAN": 0.57, "RPBE": 0.41, "PBEsol": 0.56}, {"member": "bare Ir(111)", "note": "1s of N in Ta(NMe2)5, bonded to 2 C and Ta, and to Ir of the surface; counted from free Ta(NMe2)5's N bonded to 2 C and Ta (the mean of 5 such atoms, at 402.88 eV in r²SCAN, which lie from 402.74 to 403.32); its own record has a doubt; its sort is unchecked against measurements", "r²SCAN": 1.19, "RPBE": 1.07, "PBEsol": 1.3}]}, {"quantity": "C 1s binding energy from the Fermi level, in eV", "methods_and_checks": ["Plane-wave PAW DFT in VASP 6.6.1, as the difference of total energies with and without a core hole, corrected on a surface for the hole's periodic images. Each functional takes the same structure, which r²SCAN+rVV10 in our DFT code relaxed, mostly from a learned potential's proposal. Each element's binding energies are tied to one measured line, so the functionals' agreement on their size shows little, and it's their changes between members that test them. The runs have a frozen core, and on our test molecules r²SCAN's 2p shifts of Al, Si, P and S were on average 6 to 7% larger than all-electron PySCF's, by up to 0.6 eV, and some metals' were off by as large a share or more. A small shift whose initial- and final-state parts nearly cancel can be off by a larger one. A member with unlike atoms of an element gives the sort that its note names. Unless the quantity names an element, that atom can be of another element from one member to the next, as the one that binds comes first. Outside metals each face has its own zero, its vacuum level, so a change of binding energy between faces includes that of their potentials, and spectra wouldn't show it as it stands. Members can differ in their site and coverage, and their own records have the known errors."], "members": [{"member": "bare Mo(110)", "note": "1s of C in Ta(NMe2)5, bonded to 3 H and N, and to Mo of the surface; its own record has a doubt; its sort is unchecked against measurements", "r²SCAN": 285.41, "RPBE": 285.38, "PBEsol": 285.39}, {"member": "bare Ru(0001)", "note": "1s of C in Ta(NMe2)5, bonded to 3 H and N, and to Ru of the surface; its sort is unchecked against measurements", "r²SCAN": 285.15, "RPBE": 285.11, "PBEsol": 285.1}, {"member": "bare Rh(111)", "note": "1s of C in Ta(NMe2)5, bonded to 3 H and N, and to Rh of the surface; its sort is unchecked against measurements", "r²SCAN": 285.22, "RPBE": 285.18, "PBEsol": 285.15}, {"member": "bare W(110)", "note": "1s of C in Ta(NMe2)5, bonded to 3 H and N, and to W of the surface; its own record has a doubt; its sort is unchecked against measurements", "r²SCAN": 285.28, "RPBE": 285.27, "PBEsol": 285.29}, {"member": "bare Ir(111)", "note": "1s of C in Ta(NMe2)5, bonded to 3 H and N; its own record has a doubt; its sort is unchecked against measurements. With a hole in every cell the work function is under 2 eV, so the species probably draws too many electrons.", "r²SCAN": 285.62, "RPBE": 285.62, "PBEsol": 285.62}], "agreement": {"margin": 0.1, "all methods": {"on_each_member's_sign": {"agree": 5, "disagree": 0}, "on_each_pair's_order": {"agree": 7, "disagree": 0, "too_close_to_tell": 3}}, "RPBE against r²SCAN": {"on_each_member's_sign": {"agree": 5, "disagree": 0}, "on_each_pair's_order": {"agree": 8, "disagree": 0, "too_close_to_tell": 2}, "mean_difference": -0.024, "mean_absolute_difference_as_percent_of_the_mean_size": 0.0, "mean_absolute_difference_in_changes_between_members_as_percent_of_their_mean_size": 9.7}, "PBEsol against r²SCAN": {"on_each_member's_sign": {"agree": 5, "disagree": 0}, "on_each_pair's_order": {"agree": 7, "disagree": 0, "too_close_to_tell": 3}, "mean_difference": -0.026, "mean_absolute_difference_as_percent_of_the_mean_size": 0.0, "mean_absolute_difference_in_changes_between_members_as_percent_of_their_mean_size": 18.6}}}, {"quantity": "shift from free Ta(NMe2)5's C bonded to 3 H and N, in eV", "methods_and_checks": ["Plane-wave PAW DFT in VASP 6.6.1, as the difference of total energies with and without a core hole, corrected on a surface for the hole's periodic images. Each functional takes the same structure, which r²SCAN+rVV10 in our DFT code relaxed, mostly from a learned potential's proposal. Each element's binding energies are tied to one measured line, so the functionals' agreement on their size shows little, and it's their changes between members that test them. The runs have a frozen core, and on our test molecules r²SCAN's 2p shifts of Al, Si, P and S were on average 6 to 7% larger than all-electron PySCF's, by up to 0.6 eV, and some metals' were off by as large a share or more. A small shift whose initial- and final-state parts nearly cancel can be off by a larger one. A member with unlike atoms of an element gives the sort that its note names. Unless the quantity names an element, that atom can be of another element from one member to the next, as the one that binds comes first. Outside metals each face has its own zero, its vacuum level, so a change of binding energy between faces includes that of their potentials, and spectra wouldn't show it as it stands. Members can differ in their site and coverage, and their own records have the known errors."], "members": [{"member": "bare Mo(110)", "note": "1s of C in Ta(NMe2)5, bonded to 3 H and N, and to Mo of the surface; counted from free Ta(NMe2)5's C bonded to 3 H and N; its own record has a doubt; its sort is unchecked against measurements", "RPBE": -0.76}, {"member": "bare Ru(0001)", "note": "1s of C in Ta(NMe2)5, bonded to 3 H and N, and to Ru of the surface; counted from free Ta(NMe2)5's C bonded to 3 H and N; its sort is unchecked against measurements", "RPBE": -0.61, "PBEsol": -0.37}, {"member": "bare Rh(111)", "note": "1s of C in Ta(NMe2)5, bonded to 3 H and N, and to Rh of the surface; counted from free Ta(NMe2)5's C bonded to 3 H and N; its sort is unchecked against measurements", "RPBE": -0.44, "PBEsol": -0.2}, {"member": "bare W(110)", "note": "1s of C in Ta(NMe2)5, bonded to 3 H and N, and to W of the surface; counted from free Ta(NMe2)5's C bonded to 3 H and N; its own record has a doubt; its sort is unchecked against measurements", "PBEsol": -0.44}, {"member": "bare Ir(111)", "note": "1s of C in Ta(NMe2)5, bonded to 3 H and N; counted from free Ta(NMe2)5's C bonded to 3 H and N; its own record has a doubt; its sort is unchecked against measurements. With a hole in every cell the work function is under 2 eV, so the species probably draws too many electrons.", "r²SCAN": 0.51, "RPBE": 0.39, "PBEsol": 0.61}]}, {"quantity": "shift from the substrate's own line, of a surface atom that the species has changed, in eV", "methods_and_checks": ["Plane-wave PAW DFT in VASP 6.6.1, as the difference of total energies with and without a core hole, corrected on a surface for the hole's periodic images. Each functional takes the same structure, which r²SCAN+rVV10 in our DFT code relaxed, mostly from a learned potential's proposal. Each element's binding energies are tied to one measured line, so the functionals' agreement on their size shows little, and it's their changes between members that test them. The runs have a frozen core, and on our test molecules r²SCAN's 2p shifts of Al, Si, P and S were on average 6 to 7% larger than all-electron PySCF's, by up to 0.6 eV, and some metals' were off by as large a share or more. A small shift whose initial- and final-state parts nearly cancel can be off by a larger one. A member with unlike atoms of an element gives the sort that its note names. Unless the quantity names an element, that atom can be of another element from one member to the next, as the one that binds comes first. Outside metals each face has its own zero, its vacuum level, so a change of binding energy between faces includes that of their potentials, and spectra wouldn't show it as it stands. Members can differ in their site and coverage, and their own records have the known errors."], "members": [{"member": "bare Mo(110)", "note": "3d5/2 of surface Mo bonded to 10 Mo, and to N and Ta of the species; its own record has a doubt; its sort is unchecked against measurements", "r²SCAN": -0.1, "RPBE": -0.11, "PBEsol": -0.11}, {"member": "bare Ru(0001)", "note": "3d5/2 of surface Ru bonded to 9 Ru, and to N and Ta of the species; its sort is unchecked against measurements", "r²SCAN": -0.22, "RPBE": -0.21, "PBEsol": -0.19}, {"member": "bare Rh(111)", "note": "3d5/2 of surface Rh bonded to 9 Rh, and to N of the species; its sort is unchecked against measurements", "r²SCAN": -0.15, "RPBE": -0.19, "PBEsol": -0.18}, {"member": "bare W(110)", "note": "4f7/2 of surface W bonded to 10 W, and to N and Ta of the species; its own record has a doubt; its sort is unchecked against measurements", "r²SCAN": -0.12, "RPBE": -0.11, "PBEsol": -0.11}, {"member": "bare Ir(111)", "note": "4f7/2 of surface Ir bonded to 9 Ir, and to N and Ta of the species; its own record has a doubt; its sort is unchecked against measurements", "r²SCAN": -0.13, "RPBE": -0.14, "PBEsol": -0.14}], "agreement": {"margin": 0.1, "all methods": {"on_each_member's_sign": {"agree": 4, "disagree": 0, "too_close_to_tell": 1}, "on_each_pair's_order": {"agree": 0, "disagree": 0, "too_close_to_tell": 10}}, "RPBE against r²SCAN": {"on_each_member's_sign": {"agree": 4, "disagree": 0, "too_close_to_tell": 1}, "on_each_pair's_order": {"agree": 0, "disagree": 0, "too_close_to_tell": 10}, "mean_difference": -0.008, "mean_absolute_difference_as_percent_of_the_mean_size": 11.1, "mean_absolute_difference_in_changes_between_members_as_percent_of_their_mean_size": null}, "PBEsol against r²SCAN": {"on_each_member's_sign": {"agree": 4, "disagree": 0, "too_close_to_tell": 1}, "on_each_pair's_order": {"agree": 0, "disagree": 0, "too_close_to_tell": 10}, "mean_difference": -0.002, "mean_absolute_difference_as_percent_of_the_mean_size": 12.5, "mean_absolute_difference_in_changes_between_members_as_percent_of_their_mean_size": null}}}]}